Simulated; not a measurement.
{"material": "amorphous Al₅₇B₃₅Si₈ oxide", "family": "silicate glasses and oxynitrides", "design": {"base": "Al", "second": "Si", "second_percent": 8, "third": "B", "third_percent": 35, "fourth": null, "fourth_percent": 0, "nitrogen": 0}, "nominal_atomic_percent": {"Al": 22.44, "B": 13.78, "O": 60.63, "Si": 3.15}, "method": "One cell of this glass, which learned potentials quenched from the melt and DFT then relaxed. One cell's values scatter about the glass's. Springs kept the hot anions from pairing. So fast a quench leaves more disorder than a real glass has, and the composition may really crystallise or unmix. VASP then calculated the cells in r²SCAN+rVV10 at one k-point, without spin. A cell counts as relaxed if no force is over 0.15 eV/Å. A learned potential proposes how the ions follow a strain or a field, and directions in which it slides are pinned. That can leave one cell's modulus a fifth too high. The moduli are Voigt's averages, an upper bound. Neighbours are counted within 1.32 times the cation's usual distance to its three nearest anions, and their means are over the cations. The mean bond length averages each kind of bond's median. The formation energy is from the elements' crystals and molecules, whose runs had their own cutoff and k-meshes, with no correction. The electrons' responses are plain r²SCAN's. The spectrum is of independent electrons on a finer mesh, with the empty bands raised by HSE06's shift. Tauc's line is fitted where α is 30,000 to 200,000 per cm, and no gap is given where it ends well below the cells' lowest transitions. The index is at 633 nm, from ε∞ in a finite field, with that spectrum's dispersion.", "check_against_measurements": {"summary": "Against measurements on dense films and bulk glasses of oxides and oxynitrides, this method's mean error, and its root-mean-square error in a change, were: density 1% low and 5% (45 cases); Young's modulus 18% low and 21% (29 cases); index 1% high and 3% (34 cases); dielectric constant κ 3% low and 37% (76 cases); Tauc gap 13% low and 23% (31 cases, and 1 with no value). Over amorphous materials of all sorts, they were 1% high and 2% for 50 bond lengths, and 1% high and 13% for 53 coordination numbers. No formation energy or thermal conductivity was compared.", "properties": {"density": {"bar": "met", "least_change_taken_as_resolved": "12%"}, "Young's modulus": {"bar": "missed, with an error in a change of 21% (23% among films), against a bar of 11% and 64% for predicting no change", "least_change_taken_as_resolved": "26%"}, "refractive index": {"bar": "missed, with an error in a change of 4.1% among films, against a bar of 3.5% and 19% for predicting no change", "least_change_taken_as_resolved": "7%"}, "dielectric constant κ": {"bar": "missed, with an error in a change of 37% (45% among films), against a bar of 15% and 90% for predicting no change", "least_change_taken_as_resolved": "45%"}, "Tauc gap": {"bar": "missed, with an error in a change of 23%, against a bar of 9% and 39% for predicting no change", "least_change_taken_as_resolved": "26%"}, "mean bond length": {"bar": "missed, with an error in a change of 2.7% among films, against a bar of 2% and 22% for predicting no change", "least_change_taken_as_resolved": "4%"}, "mean coordination number": {"bar": "missed, with an error in a change of 13% (15% among films), against a bar of 10% and 69% for predicting no change", "least_change_taken_as_resolved": "17%"}}}, "atoms_in_the_cell": {"Al": 23, "B": 13, "O": 60, "Si": 3}, "density_g_per_cm3": 2.754, "youngs_modulus_gpa": 123.495, "mean_coordination": 4.154, "mean_bond_length_angstrom": 1.699, "formation_energy_ev_per_atom": -2.962, "static_dielectric_constant": 6.714, "refractive_index": 1.603, "tauc_gap_ev": 6.924, "bulk_modulus_gpa": 89.187, "shear_modulus_gpa": 48.65, "electronic_dielectric_constant": 2.539, "hse06_gap_between_levels_at_gamma_ev": 6.392, "failures": [], "structure_from_the_learned_potential": {"cubic_cell_side_angstrom": 10.314, "positions_angstrom": {"Al": [[7.565, 6.22, 1.826], [5.159, 0.444, 9.99], [1.555, 5.396, 3.958], [3.344, 5.93, 7.994], [5.949, 3.235, 3.025], [4.0, 8.349, 9.372], [8.307, 0.568, 9.395], [5.159, 2.045, 5.72], [9.384, 8.892, 2.351], [3.225, 10.159, 4.701], [7.683, 3.984, 5.934], [2.041, 8.007, 3.701], [2.756, 9.9, 1.399], [1.802, 7.151, 1.206], [5.9, 5.793, 9.355], [2.182, 3.404, 7.56], [7.235, 8.007, 10.037], [2.816, 2.982, 4.783], [3.621, 1.028, 7.808], [0.999, 0.755, 9.356], [7.217, 8.105, 4.56], [8.335, 1.908, 3.907], [10.163, 1.177, 1.492]], "B": [[1.973, 3.433, 1.931], [4.086, 5.595, 5.411], [3.112, 8.673, 6.562], [0.94, 6.115, 8.971], [3.991, 2.093, 1.381], [7.42, 0.889, 1.494], [0.71, 0.692, 4.308], [4.691, 3.419, 9.009], [6.171, 0.099, 4.368], [10.269, 2.807, 5.781], [7.071, 6.774, 6.965], [5.923, 5.853, 3.56], [6.657, 1.619, 7.344]], "O": [[7.451, 3.437, 4.24], [10.233, 4.844, 3.675], [6.308, 9.272, 3.689], [1.348, 0.414, 0.756], [3.144, 8.287, 5.225], [8.508, 9.06, 9.143], [1.944, 1.826, 8.361], [9.262, 3.431, 6.362], [4.69, 3.054, 4.329], [8.728, 4.995, 1.516], [2.883, 9.433, 3.08], [7.218, 0.832, 4.871], [4.324, 6.571, 9.306], [1.262, 3.197, 5.989], [7.026, 6.702, 3.528], [0.637, 9.587, 8.531], [2.225, 3.75, 3.234], [10.001, 1.717, 4.902], [7.772, 1.281, 7.958], [8.588, 0.113, 1.588], [4.594, 2.05, 9.158], [3.7, 10.104, 9.105], [6.974, 6.856, 8.379], [0.8, 9.734, 5.078], [2.706, 2.549, 1.23], [0.681, 8.183, 2.141], [8.945, 8.507, 4.132], [4.999, 2.884, 1.595], [0.143, 0.317, 3.055], [3.548, 2.436, 6.472], [9.528, 8.349, 6.692], [5.721, 8.995, 9.891], [5.51, 0.866, 7.177], [6.495, 2.848, 6.658], [4.474, 5.744, 6.672], [4.877, 0.546, 4.664], [2.957, 8.347, 0.559], [6.545, 6.511, 0.456], [10.189, 6.96, 8.722], [3.548, 4.086, 8.541], [9.413, 2.552, 2.456], [8.288, 7.877, 1.354], [5.822, 4.091, 9.236], [4.891, 6.022, 4.385], [2.374, 6.491, 2.784], [6.858, 7.884, 6.218], [3.139, 10.065, 6.577], [3.107, 7.874, 7.669], [1.494, 6.111, 10.191], [4.173, 0.696, 1.208], [0.83, 7.173, 4.78], [7.04, 1.666, 2.516], [0.84, 3.903, 1.334], [9.737, 1.398, 9.983], [2.1, 1.264, 4.37], [6.895, 0.896, 0.21], [7.41, 5.594, 6.397], [2.829, 5.009, 5.188], [1.571, 5.362, 7.947], [6.079, 4.953, 2.57]], "Si": [[9.845, 8.477, 8.282], [9.818, 4.155, 2.282], [10.18, 8.407, 5.237]]}}, "structure_relaxed_by_dft": {"cubic_cell_side_angstrom": 10.287, "positions_angstrom": {"Al": [[7.543, 6.21, 1.818], [5.144, 0.442, 9.96], [1.538, 5.384, 3.976], [3.334, 5.916, 7.981], [5.941, 3.228, 3.004], [3.99, 8.321, 9.358], [8.292, 0.568, 9.362], [5.142, 2.041, 5.702], [9.366, 8.875, 2.342], [3.204, 10.129, 4.699], [7.667, 3.981, 5.915], [2.036, 7.982, 3.699], [2.769, 9.87, 1.405], [1.808, 7.118, 1.214], [5.889, 5.78, 9.333], [2.17, 3.404, 7.543], [7.217, 7.988, 10.017], [2.811, 2.981, 4.772], [3.606, 1.028, 7.789], [1.018, 0.741, 9.337], [7.196, 8.1, 4.536], [8.317, 1.893, 3.893], [10.139, 1.173, 1.48]], "B": [[1.968, 3.437, 1.928], [4.087, 5.592, 5.405], [3.091, 8.643, 6.561], [0.922, 6.088, 8.942], [3.992, 2.1, 1.369], [7.394, 0.889, 1.481], [0.706, 0.695, 4.294], [4.69, 3.41, 8.985], [6.145, 0.094, 4.344], [10.241, 2.798, 5.774], [7.045, 6.77, 6.939], [5.91, 5.846, 3.543], [6.651, 1.6, 7.313]], "O": [[7.44, 3.424, 4.226], [10.191, 4.833, 3.671], [6.273, 9.246, 3.644], [1.36, 0.413, 0.766], [3.131, 8.251, 5.224], [8.483, 9.037, 9.124], [1.933, 1.824, 8.337], [9.237, 3.421, 6.363], [4.68, 3.044, 4.306], [8.699, 4.985, 1.488], [2.881, 9.407, 3.082], [7.202, 0.815, 4.85], [4.311, 6.547, 9.297], [1.262, 3.19, 5.969], [7.015, 6.7, 3.511], [0.65, 9.54, 8.525], [2.208, 3.745, 3.236], [9.97, 1.706, 4.895], [7.774, 1.247, 7.906], [8.562, 0.112, 1.572], [4.584, 2.039, 9.139], [3.669, 10.078, 9.09], [6.958, 6.845, 8.356], [0.817, 9.69, 5.051], [2.703, 2.552, 1.225], [0.687, 8.153, 2.15], [8.921, 8.489, 4.116], [4.997, 2.9, 1.566], [0.125, 0.317, 3.043], [3.538, 2.43, 6.456], [9.49, 8.343, 6.677], [5.704, 8.974, 9.856], [5.491, 0.856, 7.16], [6.483, 2.837, 6.632], [4.478, 5.752, 6.666], [4.854, 0.54, 4.66], [2.96, 8.317, 0.576], [6.514, 6.502, 0.463], [10.137, 6.923, 8.682], [3.546, 4.077, 8.511], [9.391, 2.545, 2.44], [8.274, 7.858, 1.344], [5.825, 4.079, 9.213], [4.877, 6.014, 4.368], [2.369, 6.46, 2.791], [6.825, 7.887, 6.193], [3.114, 10.038, 6.569], [3.076, 7.844, 7.672], [1.483, 6.108, 10.158], [4.178, 0.695, 1.214], [0.827, 7.135, 4.785], [7.015, 1.661, 2.508], [0.839, 3.918, 1.324], [9.724, 1.388, 9.951], [2.094, 1.267, 4.357], [6.875, 0.904, 0.193], [7.387, 5.591, 6.364], [2.828, 4.998, 5.19], [1.56, 5.327, 7.92], [6.08, 4.943, 2.557]], "Si": [[9.812, 8.449, 8.267], [9.783, 4.151, 2.269], [10.148, 8.377, 5.226]]}}, "run_times": ["melt and quench on the learned potential PET-MAD-S 1.6 (with VASP's single points, to correct its pressure), 6 runs (99 to 102 atoms): 2,684 to 7,540 s each on 4 vCPUs (AMD EPYC, Intel Xeon).", "r²SCAN+rVV10 relaxation in VASP, 6 runs (99 to 102 atoms): 184 to 380 s each on 16 vCPUs (AMD EPYC, Intel Xeon).", "r²SCAN response to a field in VASP, 4 runs (99 atoms): 512 to 1,149 s each on 16 vCPUs (AMD EPYC).", "r²SCAN+rVV10 force constants in VASP, 4 runs (99 atoms): 500 to 594 s each on 16 vCPUs (AMD EPYC).", "r²SCAN+rVV10 elastic constants in VASP, 5 runs (99 to 102 atoms): 568 to 867 s each on 16 vCPUs (AMD EPYC, Intel Xeon).", "HSE06 levels in VASP, 4 runs (99 atoms): 97 to 140 s each on 16 vCPUs (AMD EPYC, Intel Xeon).", "r²SCAN optical spectrum in VASP, 4 runs (99 atoms): 216 to 522 s each on 16 vCPUs (AMD EPYC, Intel Xeon).", "r²SCAN+rVV10 elastic constants in VASP, with no result: 701 s on 16 vCPUs (AMD EPYC)."]}